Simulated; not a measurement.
{"formula": "TiAu2", "space_group": "I4/mmm", "property": "relaxed structure and ground state", "method": {"name": "LDA", "program": "dft", "in_general": "The crystal is relaxed with density functional theory in a plane-wave PAW code, using LDA, the local density approximation, with spin. DFT starts from a learned potential's guess (PET-MAD or PET-OMat) where that lies near the starting structure, and from the starting structure too where the guess goes far. A few collinear magnetic orders are tried wherever a moment survives, and the relaxation keeps the starting symmetry unless such an order lowers it. All this is at 0 K, for perfectly ordered crystals, without zero-point energy, spin–orbit coupling, a Hubbard U or long-range dispersion forces.", "caveats": ["Its PAW files were made for PBE, and in tests two programs' LDA formation energies typically differed by 0.01 eV per atom, and by 0.02 in oxides."]}, "structure": {"cell": {"a": 3.387, "c": 8.372}, "sites": [["Ti", "2a", 0, 0, 0], ["Au", "4e", 0, 0, 0.3349]], "relaxed_in": "LDA", "starting_structure": "a calculated one from the Materials Project", "before_relaxation": {"space_group": "I4/mmm", "cell": {"a": 3.437, "c": 8.579}, "sites": [["Ti", "2a", 0, 0, 0], ["Au", "4e", 0, 0, 0.3356]]}}, "values": {"volume_Å3_per_atom": 16.01, "density_g_per_cm3": 15.27, "formation_energy_eV_per_atom": -0.507, "band_gap_eV": 0.0, "magnetic_order": "antiferromagnetic", "net_spin_moment_μB_per_formula_unit": 0.0, "largest_atomic_spin_moment_μB": 0.2}, "notes_on_the_results": {"notes": ["Relaxed TiAu₂: space group I4/mmm, 3 atoms in the primitive cell, 16.01 Å³ per atom, 15.27 g/cm³", "Neighbours: Ti has 10 Au (8 at 2.77 and 2 at 2.80 Å) and 4 Ti at 3.39 Å. Au has 5 Au (1 at 2.77 and 4 at 2.78 Å) and 5 Ti (4 at 2.77 and 1 at 2.80 Å).", "Formation energy: −0.507 eV per atom, from ω-Ti (space group P6/mmm; LDA puts this form 24 meV per atom lower than hcp Ti) and fcc Au (space group Fm-3m).", "Magnetism: undecided, since the lowest states are too close to rank with confidence. The results here are for one of them, which is antiferromagnetic, with no net moment. Spins are parallel out to 4.79 Å, and opposed in all of the Ti–Ti pairs at 4.82 Å and in none at 6.77 Å. The spins form alternating (001) layers, 4.2 Å apart. The moments within atomic spheres, whose radii are about 0.4 of each atom's shortest bond and so grow with it, are Ti ±0.20 μB. A first search missed these moments, which only some starts reach. DFT often gives such a metal moments that the real one lacks, so these may not be real.", "This is the lowest state found from six collinear starts. On the structure relaxed from parallel spins, rougher runs with fewer k-points give the states these energies in meV per Ti, by the share of Ti–Ti pairs that are opposed: this order (none at 4.79 Å and all at 4.82 Å), −1.6; no moments, 0. With the full k-points, and relaxed only where that promised a gain, this state lies 1.7 meV per Ti below the state without moments. This order promised next to none, so its structure is the one to which the parallel start relaxed.", "Band gap (LDA): none, so it is a metal. The density of states at the Fermi level, averaged over about 0.1 eV, is 0.55 per eV per atom."]}, "run_times": {"this_calculation": ["LDA single point, 10 runs: from 3 s (3 atoms, 200 k-points, spin-polarised) to 11 s (6 atoms, 2,250 k-points, spin-polarised) on 4 vCPUs (AMD EPYC), summing to 52 s.", "LDA relaxation, 3 runs (3 atoms): from 5 s (864 k-points, 5 steps) to 11 s (4,500 k-points, 5 steps) on 4 vCPUs (AMD EPYC), summing to 27 s.", "LDA single point with band energies (6 atoms, 2,250 k-points, bands at 234 k-points, spin-polarised): 17 s on 16 vCPUs (Intel Xeon).", "Together these used 9.8 vCPU-minutes."]}}